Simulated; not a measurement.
{"formula": "MnPdP", "space_group": "P-62m", "property": "orbital make-up of the electronic states", "method": {"name": "r²SCAN, with Löwdin's projections of the states", "program": "our DFT code", "known_error": "In our tests on 61 crystals, our DFT code and VASP agreed within 0.05 eV on a centre and 1 point on a share nine times in ten, but another choice of orbitals often changes a share by 10 to 60% of itself, and typically moves a centre by 0.1 eV, or by 0.3 for an early metal's d and 0.7 for a metal's p."}, "notes": ["Our DFT code projects the states on free atoms' orbitals, made orthogonal by Löwdin's method, and our own script averages over energy, so counts and shares are approximate.", "A shell's centre is the mean energy of the middle 80% of its filled states, over all its element's atoms, and its marks are the means around their 10% and 90% points. Its count includes its share of the bonds, so a formally empty shell has one too.", "Energies are from the Fermi level, and states are counted down to −12 eV, or −17 for P 3p. A shell may have gaps between its marks, so its centre is a mean and needn't be a level. Weight in a distant band can pull a mark far out, and the centre too.", "Densities of states are of both spins, and are converged to about 5%, except beside narrow peaks and in dips. Those at the Fermi level are averaged over about 0.1 eV, so beside a steep edge they take in its tail.", "The rest of the states lies in shells that aren't named, such as most elements' outer s, or in no orbital, as between the atoms. Most metals' empty p shells aren't projected on, so their neighbours' counts and shares take in part of that weight.", "The remaining notes are on the crystal's structure and ground state.", "r²SCAN can give a metal moments that are too large, or that the real one lacks, and can choose the wrong order.", "r²SCAN's large moments on Mn made several metals' volumes over 5% too large in our tests."], "caution": "The crystal's structure or ground state is in some doubt; see the notes after the results.", "values": {"filled_shells": {"Mn 3d": {"electrons_per_atom": 5.7, "centre_eV": -2.81, "lower_mark_eV": -5.3, "upper_mark_eV": -0.9}, "Pd 4d": {"electrons_per_atom": 9.2, "centre_eV": -3.51, "lower_mark_eV": -5.8, "upper_mark_eV": -1.5}, "P 3p": {"electrons_per_atom": 3.8, "centre_eV": -4.91, "lower_mark_eV": -7.0, "upper_mark_eV": -1.2}}, "states_at_the_fermi_level_per_eV_per_atom": 0.41, "mean_states_per_eV_per_atom_in_ranges_from_the_fermi_level": {"−1.5 to 0 eV": 0.6, "−0.3 to 0 eV": 0.49, "0 to 0.3 eV": 0.43, "0 to 1.5 eV": 0.49}, "shares_at_the_fermi_level_percent": {"Mn 3d": 47, "P 3p": 22, "Pd 4d": 20, "the rest": 12}, "states_at_the_fermi_level_per_eV_per_atom_of_its_element": {"Mn 3d": 0.57, "Pd 4d": 0.25, "P 3p": 0.26}}, "structure": {"cell": {"a": 6.217, "c": 3.674}, "sites": [["Mn", "3f", 0.2604, 0, 0], ["Pd", "3g", 0.602, 0, 0.5], ["P", "1b", 0, 0, 0.5], ["P", "2c", "1/3", "2/3", 0]], "relaxed_in": "r²SCAN", "starting_structure": "a calculated one from the Open Quantum Materials Database"}, "ground_state": {"method": "r²SCAN", "program": "our DFT code", "energy_above_hull_meV_per_atom": 63, "magnetic_order": "antiferromagnetic", "kind_of_order_is_decided_in_this_method": false}, "notes_on_the_results": {"notes": ["Within 1.5 eV of the Fermi level the density of states, per eV and atom and averaged over about 0.1 eV, is highest (1.07) at −1.20 eV. Within 1.5 eV of the Fermi level it is lowest (0.40) at −0.40 eV.", "The remaining notes are on the crystal's structure and ground state.", "Another structure of this formula, one from the Materials Project in space group P-62m too but with its atoms arranged differently, lies 48 meV per atom below the crystal.", "The magnetic order is undecided, since the lowest states are too close to rank with confidence.", "In its magnetic order, a distortion shifts atoms by up to 0.02 Å, which is averaged out in the structure that is given."]}, "run_times": {"this_property": ["Our DFT code, r²SCAN single point with density of states (18 atoms, 8×8×8 k-mesh, 14×14×14 k-mesh for the density of states, spin-polarised): 2.3 min on 16 vCPUs (AMD EPYC)."]}}